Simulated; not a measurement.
{"formula": "CuC4N2H4Cl2", "space_group": "C2/m", "property": "electric field gradients and quadrupole couplings", "method": {"name": "r²SCAN+rVV10", "program": "dft", "known_error": "In our tests on 74 crystals, none a known magnet or with a U, 83 quadrupole couplings lay typically 10% from the measured ones, but small ones can be far off, and in four salts with nearly degenerate d orbitals Fe's Mössbauer splittings were mostly 1.6 to 3 times too large."}, "notes": ["The gradients are for atoms at rest. Vzz is the tensor's principal value of largest size. A coupling is the size of eQVzz/h, for the isotope's tabulated quadrupole moment Q (Stone, IAEA, INDC(NDS)-0833, 2021).", "The gradients are those of the magnetic state, whose order, uneven filling of the orbitals or slight distortion can give a site a gradient or an asymmetry that the structure's symmetry forbids. Where it makes a site's atoms differ, the largest is given. An NQR line leaves out the hyperfine field of that order, which would split it.", "Our tests had no ²H, and no ¹⁴N in a molecule. Where water or a CH₃, NH₃ or NH₄ group turns, a measured coupling is an average, and can be far smaller.", "The remaining notes are on the crystal's structure and ground state.", "r²SCAN binds monovalent Cu in halides too weakly against divalent Cu and the metal, by 0.3 to 0.5 eV for each Cu atom in our tests against measurement. So it makes the real CuCl, CuBr and CuI unstable, and halides with less Cu too stable.", "Without a U, the gap in r²SCAN+rVV10 of a compound with moments on an open d shell can be several times too narrow.", "r²SCAN+rVV10 can choose the wrong magnetic order, or give one to a crystal that really has none."], "caution": "Some of these results are doubtful; see the notes after them.", "structure": {"cell": {"a": 11.844, "b": 6.785, "c": 3.653, "beta": 96.85}, "sites": [["Cu", "2a", 0, 0, 0], ["C", "8j", 0.0922, 0.3979, 0.9353], ["N", "4g", 0, 0.2964, 0], ["H", "8j", 0.1664, 0.316, 0.8782], ["Cl", "4i", 0.1523, 0, 0.4487]], "relaxed_in": "r²SCAN+rVV10", "starting_structure": "a measured one from the Crystallography Open Database"}, "values": {"sites": {"Cu": {"Vzz_1e21_V_per_m2": -11.0, "asymmetry": 0.15, "Vzz_axis": "at 90° to its shortest bond (to N)", "isotope": "63Cu", "quadrupole_coupling_size_MHz": 58.6, "highest_NQR_line_MHz": 29.4}, "C": {"Vzz_1e21_V_per_m2": 3.22, "asymmetry": 0.95}, "N": {"Vzz_1e21_V_per_m2": -6.5, "asymmetry": 0.48, "isotope": "14N", "quadrupole_coupling_size_MHz": 3.21, "highest_NQR_line_MHz": 2.8}, "H": {"Vzz_1e21_V_per_m2": 2.79, "asymmetry": 0.07, "isotope": "2H", "quadrupole_coupling_size_MHz": 0.193, "highest_NQR_line_MHz": 0.148}, "Cl": {"Vzz_1e21_V_per_m2": 11.9, "asymmetry": 0.44, "isotope": "35Cl", "quadrupole_coupling_size_MHz": 23.6, "highest_NQR_line_MHz": 12.2}}}, "ground_state": {"method": "r²SCAN+rVV10", "program": "dft", "energy_above_hull_meV_per_atom": 218, "magnetic_order": "antiferromagnetic"}, "notes_on_the_results": {"notes": ["By Löwdin's projections, Cu's d orbitals hold 9.37 electrons, and dxy + dx²−y² − (dxz + dyz)/2 − dz² is −0.54, with z along the axis of Vzz. These counts move charge from anions to cations, so they compare only between sites with like neighbours, and to about 0.03 electron. A positive imbalance makes Vzz more positive, but uneven p orbitals, which aren't counted, often outweigh it.", "Where the asymmetry is near 1, Vzz's sign and axis say little."]}, "run_times": {"this_property": ["r²SCAN+rVV10 single point with electric field gradients (26 atoms, 144 k-points, spin-polarised): 31 s on 16 vCPUs (AMD EPYC).", "r²SCAN+rVV10 single point (26 atoms, 144 k-points, spin-polarised): 42 s on 16 vCPUs (AMD EPYC).", "Together these used 19 vCPU-minutes."]}}